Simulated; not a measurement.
{"formula": "YbCoIn5", "space_group": "P4/mmm", "property": "magnetic ground state among collinear orders", "method": {"name": "r²SCAN", "program": "dft", "known_error": "On metals of V to Ni other than oxides and halides in our tests, it told rightly whether a magnet has a net moment or is an antiferromagnet in 82 of 96, made strong magnets' net moments 14% too large on average, and gave moments to 13 of 22 that have no magnetic order."}, "notes": ["The moments are spins alone, and a site's is that within a sphere whose radius is about 0.4 of its atom's shortest bond.", "The values with spin–orbit coupling rest on a further run, with no atom moved and the spins started along c. All the others leave it out.", "r²SCAN binds trivalent Yb too weakly, by about 0.6 eV for each Yb atom beyond its usual error, and divalent YbCl₂ by 0.4, in our tests against measurement. It also puts Yb's filled 4f levels too high, which narrows the gap of a compound of divalent Yb or closes it."], "caution": "Some of these results are doubtful; see the notes after them.", "structure": {"cell": {"a": 4.561, "c": 7.413}, "sites": [["Yb", "1a", 0, 0, 0], ["Co", "1b", 0, 0, 0.5], ["In", "1c", 0.5, 0.5, 0], ["In", "4i", 0, 0.5, 0.3044]], "relaxed_in": "r²SCAN", "starting_structure": "a measured one from the Crystallography Open Database"}, "values": {"magnetic_order": "antiferromagnetic", "kind_of_order_is_decided_in_this_method": true, "net_moment_μB_per_formula_unit": 0.0, "site_moments_μB": {"Co": [0.99, -0.99]}, "with_spin_orbit": {"sizes_of_spin_moments_μB": {"Co": 1.0}}, "without_it_on_the_same_k_points": {"sizes_of_spin_moments_μB": {"Co": 1.01}}, "list_of_orders": [{"order": "the ground state's order (spins opposed in all of the Co–Co pairs at 4.54 Å and none at 7.44 Å)", "energy_meV_per_magnetic_atom": -34}, {"order": "spins opposed in all of the Co–Co pairs at 4.54 Å and all at 7.44 Å", "energy_meV_per_magnetic_atom": -15.6}, {"order": "parallel spins (0.3 μB on Co)", "energy_meV_per_magnetic_atom": -2.9}, {"order": "spins opposed in half of the Co–Co pairs at 4.54 Å and none at 7.44 Å (0.4 μB on Co)", "energy_meV_per_magnetic_atom": -0.4}, {"order": "no moments", "energy_meV_per_magnetic_atom": 0}]}, "measured": ["Measurements find no magnetic order, by magnetic susceptibility, on a single crystal (quoted by Dudy et al., arXiv:1303.5871, 2013)."], "ground_state": {"method": "r²SCAN", "program": "dft", "energy_above_hull_meV_per_atom": 0}, "notes_on_the_results": {"notes": ["By their coarse meshes of k-points, the list's energies can be several meV off.", "Spins are opposed in all of the Co–Co pairs at 4.56 Å and in none at 6.45 Å. The spins form alternating (110) layers, 3.2 Å apart. Only some starts reach its moments, and DFT often gives such a metal moments that the real one lacks, so this one's may not be real.", "This is the lowest state found from eight collinear starts. The list's distances and energies, per Co, are from rougher runs with fewer k-points, on the structure relaxed from parallel spins. With the two compared states relaxed and with the full k-points, this state lies 25 meV per Co below the state without moments.", "Spin–orbit coupling takes the ground state's density of states at the Fermi level from 0.35 to 0.50 per eV per atom."]}}